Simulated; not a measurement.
{"material": "an amorphous solid of 80.0% TeO₂, 15.0% Li₂O, 5.0% TiO₂ by moles", "nominal_atomic_percent": {"Li": 10.0, "O": 61.67, "Te": 26.67, "Ti": 1.67}, "how_its_cells_were_made": "The learned potential PET-MAD-S 1.6 cooled 6 melts of about 100 atoms (starting temperature 3200 to 3600 K) at 88 to 98 K/ps, with its pressure corrected to DFT's, to 45% of their starting temperature, and then to 300 K in a few ps. VASP, in r²SCAN+rVV10 without spin, then relaxed each glass's atoms and volume at 0 K. Springs kept the hot anions from pairing. So fast a quench leaves more disorder than a real glass has, and the composition may really crystallise or unmix.", "cell": "Number 6 of 6. One cell's values scatter about the glass's.", "atoms_in_the_cell": {"Li": 10, "O": 61, "Te": 26, "Ti": 2}, "structure": {"method": "A learned potential's quench, last relaxed in r²SCAN+rVV10 by our DFT code.", "cubic_cell_side_angstrom": 11.453, "positions_angstrom": {"Li": [[0.45, 10.95, 0.92], [10.16, 10.29, 7.19], [2.24, 3.76, 0.93], [6.11, 10.21, 10.03], [10.39, 8.28, 3.26], [7.22, 9.56, 5.5], [9.4, 4.76, 9.94], [6.98, 1.48, 2.18], [0.56, 0.67, 8.48], [6.48, 0.28, 0.27]], "O": [[2.19, 5.16, 2.4], [0.7, 10.26, 7.65], [5.17, 0.97, 8.29], [7.7, 6.03, 2.48], [5.79, 10.69, 6.22], [5.09, 9.53, 8.66], [7.2, 1.94, 6.79], [4.24, 7.18, 1.82], [7.16, 5.18, 5.18], [1.79, 0.68, 5.04], [2.95, 1.34, 2.6], [9.69, 8.53, 1.3], [5.11, 11.36, 2.1], [8.99, 6.0, 0.03], [10.0, 7.88, 9.86], [7.11, 6.48, 9.22], [7.0, 4.31, 0.24], [1.56, 9.04, 4.99], [8.85, 6.06, 7.45], [9.81, 8.3, 6.94], [9.08, 9.62, 3.64], [10.89, 4.91, 8.7], [0.36, 2.4, 7.6], [3.43, 2.42, 11.44], [4.75, 6.86, 10.34], [2.29, 11.3, 0.33], [2.97, 7.12, 4.13], [3.36, 8.79, 0.1], [2.49, 1.21, 8.78], [10.79, 5.38, 2.01], [10.93, 10.66, 5.41], [4.02, 3.45, 7.64], [4.24, 4.78, 0.65], [1.15, 4.16, 10.77], [1.46, 6.6, 9.63], [7.03, 7.83, 6.42], [3.15, 10.67, 6.78], [7.92, 11.18, 1.52], [9.82, 6.66, 4.67], [4.7, 11.16, 11.05], [2.74, 8.31, 8.1], [5.49, 3.17, 5.17], [10.01, 1.79, 5.55], [6.54, 10.0, 3.8], [10.41, 0.53, 0.1], [8.46, 10.9, 6.09], [6.99, 1.12, 4.07], [10.41, 4.39, 5.95], [5.66, 1.98, 0.85], [7.59, 0.26, 10.21], [6.97, 8.82, 10.9], [0.54, 11.27, 2.76], [3.96, 9.67, 4.12], [5.58, 7.05, 4.03], [3.85, 5.27, 5.49], [0.62, 2.43, 1.32], [9.82, 3.25, 11.04], [7.22, 3.34, 2.82], [1.02, 9.33, 10.24], [0.69, 7.56, 2.88], [9.98, 0.1, 8.77]], "Te": [[5.15, 3.4, 11.15], [4.25, 9.13, 7.08], [3.1, 10.29, 10.36], [6.65, 7.01, 10.98], [5.17, 4.52, 6.55], [0.59, 5.68, 3.31], [7.47, 6.79, 4.34], [8.16, 7.84, 7.96], [9.27, 10.92, 10.38], [7.76, 9.51, 2.24], [10.46, 6.38, 6.42], [10.45, 7.26, 0.11], [5.1, 11.25, 3.99], [11.38, 2.28, 11.03], [3.35, 6.81, 0.15], [2.41, 8.78, 3.32], [7.37, 2.87, 4.71], [0.86, 8.44, 8.6], [3.57, 1.46, 7.35], [6.85, 0.26, 7.49], [10.12, 2.9, 7.13], [8.39, 4.5, 1.53], [9.47, 0.05, 4.61], [1.19, 1.46, 3.29], [4.2, 5.86, 3.37], [1.26, 4.8, 9.02]], "Ti": [[3.85, 0.9, 0.96], [1.3, 10.6, 5.9]]}}, "density": {"method": "The volume that VASP's r²SCAN+rVV10 gave after the learned potential's quench.", "known_error": "It was 4% from the measured density (root mean square) in 45 oxide glasses and dense films.", "g_per_cm3": 4.93}, "thermal_conductivity": {"method": "Calculated by the harmonic theory of Allen and Feldman, in r²SCAN+rVV10 without spin, by our plane-wave PAW DFT code. That relaxed the cell's atoms again at its volume, to 0.003 eV/Å, and found its force constants by perturbation theory, at 500 eV and Γ. They were interpolated to 4×4×4 wavevectors, with the long-ranged forces of the Born charges. A mode's diffusivity sums its couplings to the others by the heat flux, and we gave that sum's delta function a Gaussian's standard deviation of 1 meV, which is four spacings of the lower half of the modes. The modes have Bose–Einstein statistics, and the structure is frozen at every temperature. Anharmonicity, the long free paths of sound waves, any electrons' heat and a film's interfaces are left out.", "known_error": "It usually reads low, and it failed its check on films. For about 55 bulk oxide glasses at room temperature, it gave a median 0.8 of the measured value, and 0.65 to 1.1 for eight in ten. About a quarter of those were measured as diffusivities, which we multiplied by our own heat capacities. For 19 oxide and nitride films the median was 0.8 too, but that range was 0.5 to 1.6, and it predicted the changes between one laboratory's films no better than assuming none. In–Zn and In–Ga–Zn oxides read 0.45 to 0.75, and no oxide of Hf or Zr could be checked. Other temperatures are nearly unchecked, and the cold values can be much lower still, as Si₃N₄'s was at 100 K.", "cautions": ["Some of these results are doubtful; see the notes after them."], "at_300_k_w_per_m_k": 0.564, "along_x_y_and_z_at_300_k_w_per_m_k": [0.569, 0.604, 0.518], "by_temperature_w_per_m_k": {"100 K": 0.317, "150 K": 0.413, "200 K": 0.481, "250 K": 0.529, "300 K": 0.564, "400 K": 0.608, "500 K": 0.633, "600 K": 0.648}, "notes_on_the_results": {"cautions": ["In this cell, some interpolated modes away from Γ are imaginary, and are left out."]}}, "dielectric_response": {"method": "Perturbation theory in r²SCAN+rVV10 by our DFT code, on a shifted 2×2×2 mesh, with the ions' part from the harmonic modes at Γ. One soft mode can dominate that part in a cell.", "known_error": "These weren't themselves checked against measurements. In 356 oxide cells both constants were a median 2% above those of a method in VASP, whose static constant erred by about 25% against measured oxides. That one was 1.6 to 1.8 times too high for five of nine films with much La or Zr, and only 0.4 to 0.6 of the four highest measured constants, those of Nb₂O₅, SrTa₂O₆, LaLuO₃ and a bismuth borate.", "electronic_dielectric_constant": 4.27, "static_dielectric_constant": 36.7, "mean_born_charges_e": {"Li": 1.16, "O": -2.15, "Te": 4.21, "Ti": 4.98}}, "run_times": ["r²SCAN+rVV10 relaxation, perturbation theory with a field and Allen–Feldman sums in our DFT code (99 atoms): 671 s on 16 vCPUs (AMD EPYC)."]}